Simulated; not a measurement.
{"title": "PH₃(g) → PH₂* + H*, at the two atoms of one dimer (bare Si and bare Ga) on Si(001)-2×1", "sort": "dissociative adsorption", "process": "epitaxy on Si from the vapour, or its doping, pretreatment or contamination", "equation": "PH₃(g) → PH₂* + H*", "surface": "Si(001)-2×1: rows of dimers, eight to a cell. It is clean. The site is the two atoms of one dimer (Si and Ga), which are bare. In the equation, * marks a group on the surface.", "molecules": ["phosphine"], "series": [{"series": "dissociative adsorption, as the site's atoms change (reaction: PH₃(g) → PH₂* + H*; crystal: Si; face: (001)-2×1; cover of the other sites: none; site: the two atoms of one dimer)", "what_changes": "the site's atoms", "here": "at the two atoms of one dimer (bare Si and bare Ga)"}, {"series": "dissociative adsorption, as the reaction changes (crystal: Si; face: (001)-2×1; cover of the other sites: none; at the two atoms of one dimer (bare Si and bare Ga))", "what_changes": "the reaction", "here": "PH₃(g) → PH₂* + H*"}], "method": {"slab": "The slab has 7 atomic layers, and was built at the bulk's r²SCAN+rVV10 lattice constants. Its lowest two layers are held, as is the underside's ending of H. The top's reconstruction and cover were chosen, and weren't tested against others. For this record DFT relaxed all but the 64 held atoms of the slab's 144 (GaSi₁₁₁H₃₂), in a periodic cell of 15.37 by 15.37 Å at 90° (2.36 nm²) that is 25 Å high.", "dft": "Plane-wave PAW DFT in our DFT code, with a cutoff of 510 eV (around which the plane waves fade out), the single k-point (0.25, 0.25), Gaussian smearing of 0.02 eV and a dipole correction. Each gas is one molecule in a box, at the same cutoff. Structures were converged on r²SCAN+rVV10's own forces, to 0.03 eV/Å unless a doubt says otherwise, by our optimiser, in which a learned potential only chooses the next point. Each energy is then a single point with a search for lower electronic states, magnetic ones included. The values in HSE06-D3(BJ), rev-vdW-DF2 and RPBE are such single points on r²SCAN+rVV10's structures, and not those methods' own minima or saddles. RPBE has no dispersion term, so can put a state that dispersion binds, as it does a large adsorbed molecule, far too high.", "search": "Paths were searched with the potential PET-MAD (PET-MAD-S 1.6, learned from r²SCAN without spin), with D3(BJ) added. From 2 choices of reacting atoms it relaxed 315 poses with the bonds half made, tried to climb from 42 of them to saddles, and drove the bonds from 30 other starts, and found 52 paths, repeats included. The choices were of these sorts: PH₂ goes to the Si atom and H to the Ga atom; PH₂ goes to the Ga atom and H to the Si atom. Some of those tries were on this slab with its other bare atoms of group IV capped by H, since the potential can let them catch the fragments. A saddle from there was only a first guess on the bare slab. 3 of the lowest paths were then tried in DFT. The record gives one that runs downhill from the gas if there is one, and otherwise the lowest, preferring those without side reactions. Each saddle has a negative curvature in DFT, and was followed down on both sides. A lower path, or another reaction altogether, may exist. Any barrier between the gas and the path's start wasn't searched for in DFT.", "zero_point_terms": "They are harmonic, from the vibrations of 10 atoms at and around the reacting bonds, with all the others held. Each is for r²SCAN+rVV10's own states, and needn't suit a method whose value is between others. ", "warnings": "The optimiser's points go through the program's interface for dynamics, which can warn of a trajectory's energy whenever the search jumps to an unrelated structure. A real change of electronic state at a given structure shows against its single point, and is then listed as a doubt."}, "known_errors": ["This sort of step missed our check against measurements. Against 3 measured activation energies of hydrides' and HCl's sticking on Si(001) and Ge(001), with zero-point terms added and the lowest of our mechanisms for each, r²SCAN+rVV10 was off by 0.33 eV on average (98% of their mean size), and too low in each. On the same structures the error was 0.26 eV (77%) in HSE06-D3(BJ), 0.21 eV (62%) in rev-vdW-DF2, 0.19 eV (57%) in RPBE. An apparent activation energy of sticking is only a rough measure of the saddle's energy from the gas.", "In 94 random steps of this kind, a second search with two to four times the tries found a path more than 0.1 eV lower, or one with no barrier, in 6, where barriers averaged 1.0 eV. Six slower ones hadn't ended, and neither search can find a mechanism that wasn't among its routes.", "On our structures, mostly of non-metals, VASP's single points repeated 133 of r²SCAN+rVV10's barriers to 0.008 eV on average (1% of their mean size), and 159 reaction energies to 0.012 eV (1%). A finer k-mesh moved such values by under 0.01 eV on average (under 1%), and by 0.17 eV at most.", "Energies are electronic ones, extrapolated to no smearing, with no zero-point, thermal or entropy terms and no spin–orbit coupling. They hold for this slab and coverage, and the slab's size wasn't varied for this case."], "doubts": ["Some of these results are doubtful; see the notes after them."], "reacting_bonds": {"site_and_mechanism": "PH₂ goes to the Si atom and H to the Ga atom", "bonds_to_form": ["P145–Si11", "H146–Ga12"], "bonds_to_break": ["P145–H146"]}, "outcome": "One saddle was found on the path.", "values": [{"quantity": "barrier", "definition": "The energy of the saddle less that of the adsorbed complex. The path itself starts 0.18 eV above the latter, and no barrier between those two was calculated.", "eV": {"r²SCAN+rVV10": 1.19, "HSE06-D3(BJ)": 1.28, "rev-vdW-DF2": 1.08, "RPBE": 1.08}, "agreement": "The slab's 3 methods with dispersion span 0.20 eV, or 17% of r²SCAN+rVV10's value.", "zero_point_term_to_add_eV": {"r²SCAN+rVV10": -0.14}}, {"quantity": "saddle's energy from the gas", "definition": "The energy of the saddle less that of the reactants apart. It's negative where the saddle lies below the gas's level.", "eV": {"r²SCAN+rVV10": -0.02, "HSE06-D3(BJ)": -0.04, "rev-vdW-DF2": 0.03, "RPBE": 0.44}, "agreement": "The slab's 3 methods with dispersion lie on both sides of zero, and span 0.07 eV.", "zero_point_term_to_add_eV": {"r²SCAN+rVV10": -0.04}}, {"quantity": "reverse barrier", "definition": "The energy of the saddle less that of the path's end.", "eV": {"r²SCAN+rVV10": 1.41, "HSE06-D3(BJ)": 1.44, "rev-vdW-DF2": 1.32, "RPBE": 1.33}, "agreement": "The slab's 3 methods with dispersion span 0.12 eV, or 9% of r²SCAN+rVV10's value.", "zero_point_term_to_add_eV": {"r²SCAN+rVV10": -0.06}}, {"quantity": "adsorption energy", "definition": "The energy of the adsorbed complex less that of the reactants apart. It's negative where the gas binds, before it reacts. Only places near the reacting sites were searched.", "eV": {"r²SCAN+rVV10": -1.22, "HSE06-D3(BJ)": -1.32, "rev-vdW-DF2": -1.05, "RPBE": -0.64}, "agreement": "The slab's 3 methods with dispersion agree on the sign, and span 0.27 eV, or 22% of r²SCAN+rVV10's value. RPBE, without dispersion, has the same sign as r²SCAN+rVV10.", "zero_point_term_to_add_eV": {"r²SCAN+rVV10": 0.09}}, {"quantity": "reaction energy", "definition": "The energy of the path's end less that of the reactants apart. It's negative where the step releases energy. The product is the minimum in which this path ends, and may not be the lowest.", "eV": {"r²SCAN+rVV10": -1.43, "HSE06-D3(BJ)": -1.48, "rev-vdW-DF2": -1.28, "RPBE": -0.89}, "agreement": "The slab's 3 methods with dispersion agree on the sign, and span 0.20 eV, or 14% of r²SCAN+rVV10's value. RPBE, without dispersion, has the same sign as r²SCAN+rVV10.", "zero_point_term_to_add_eV": {"r²SCAN+rVV10": 0.02}}, {"quantity": "reaction energy to the lowest product found", "definition": "The same equation's energy, to the lowest product of a separate search over sites and conformers, which a learned potential proposed and DFT relaxed. No path to that product was calculated. This case's series take this value. Its route or site, before it relaxed: PH₂ goes to the Ga atom and H to the Si atom. In it Si11 is bonded to H146, Si27, Si23 and Ga12; Ga12 is bonded to P145, Si24, Si11 and Si28; P145 is bonded to H148, H147 and Ga12; H146 is bonded to Si11.", "eV": {"r²SCAN+rVV10": -1.54, "HSE06-D3(BJ)": -1.57, "rev-vdW-DF2": -1.39, "RPBE": -1.06}, "agreement": "The slab's 3 methods with dispersion agree on the sign, and span 0.18 eV, or 12% of r²SCAN+rVV10's value. RPBE, without dispersion, has the same sign as r²SCAN+rVV10."}], "rate_constants": {"about": "log₁₀ of rates in s⁻¹ over one saddle at one site, by harmonic transition-state theory. Each takes its method's energies, and r²SCAN+rVV10's quantum vibrations of the atoms that the zero-point terms cover, with those under 50 cm⁻¹ raised to that. The spread is that of the methods with dispersion. It isn't the whole error, since tunnelling, other paths, anharmonic motion and the other atoms' entropy are left out. None is given where a barrier is too low for the theory, or from a molecule that the method binds by under 3kT. They haven't been checked against measurements, and aren't rates of growth or etching.", "tables": [{"of": "From the gas over the saddle. It's for a free site and an ideal gas at 1 Torr, and holds while adsorbed molecules mostly desorb again. None is given where they would mostly fill the site.", "rates": [{"celsius": 400, "log10_per_second": {"r²SCAN+rVV10": 2.6, "HSE06-D3(BJ)": 2.7, "rev-vdW-DF2": 2.2, "RPBE": -0.9}, "spread_in_decades": 0.5}, {"celsius": 600, "log10_per_second": {"r²SCAN+rVV10": 2.6, "HSE06-D3(BJ)": 2.8, "rev-vdW-DF2": 2.3, "RPBE": 0.0}, "spread_in_decades": 0.5}, {"celsius": 800, "log10_per_second": {"r²SCAN+rVV10": 2.7, "HSE06-D3(BJ)": 2.8, "rev-vdW-DF2": 2.4, "RPBE": 0.5}, "spread_in_decades": 0.4}, {"celsius": 1000, "log10_per_second": {"r²SCAN+rVV10": 2.8, "HSE06-D3(BJ)": 2.9, "rev-vdW-DF2": 2.6, "RPBE": 1.0}, "spread_in_decades": 0.3}]}, {"of": "From the adsorbed complex over the saddle. The molecule can desorb instead, so this doesn't rank gases by how readily they react. ", "rates": [{"celsius": 400, "log10_per_second": {"r²SCAN+rVV10": 4.5, "HSE06-D3(BJ)": 3.9, "rev-vdW-DF2": 5.3, "RPBE": 5.3}, "spread_in_decades": 1.4}, {"celsius": 600, "log10_per_second": {"r²SCAN+rVV10": 6.4, "HSE06-D3(BJ)": 5.9, "rev-vdW-DF2": 7.0, "RPBE": 7.0}, "spread_in_decades": 1.1}, {"celsius": 800, "log10_per_second": {"r²SCAN+rVV10": 7.6, "HSE06-D3(BJ)": 7.2, "rev-vdW-DF2": 8.1, "RPBE": 8.1}, "spread_in_decades": 0.9}, {"celsius": 1000, "log10_per_second": {"r²SCAN+rVV10": 8.4, "HSE06-D3(BJ)": 8.1, "rev-vdW-DF2": 8.8, "RPBE": 8.8}, "spread_in_decades": 0.7}]}, {"of": "Backwards from the path's end over the saddle.", "rates": [{"celsius": 400, "log10_per_second": {"r²SCAN+rVV10": 2.5, "HSE06-D3(BJ)": 2.2, "rev-vdW-DF2": 3.1, "RPBE": 3.1}, "spread_in_decades": 0.9}, {"celsius": 600, "log10_per_second": {"r²SCAN+rVV10": 4.8, "HSE06-D3(BJ)": 4.6, "rev-vdW-DF2": 5.3, "RPBE": 5.3}, "spread_in_decades": 0.7}, {"celsius": 800, "log10_per_second": {"r²SCAN+rVV10": 6.3, "HSE06-D3(BJ)": 6.1, "rev-vdW-DF2": 6.7, "RPBE": 6.6}, "spread_in_decades": 0.6}, {"celsius": 1000, "log10_per_second": {"r²SCAN+rVV10": 7.3, "HSE06-D3(BJ)": 7.1, "rev-vdW-DF2": 7.6, "RPBE": 7.6}, "spread_in_decades": 0.5}]}]}, "notes": ["HSE06-D3(BJ)'s values are less sure, since the program warned of the surface before the step, the saddle, the path's end and the adsorbed complex (dispersion reference change)."], "states": {"about": "All of these are r²SCAN+rVV10's, unless a key names another method. An atom's number is its place in the cell, and a bonded neighbour is any atom within about 1.3 times the sum of the covalent radii, which at a saddle can be a mere contact. Energies count from the surface before the step, with any arriving gas far away. An imaginary wavenumber is from DFT's curvature along a direction that the optimiser's model gave, so its size is a lower limit. Stiff vibrations are the harmonic ones above 1300 cm⁻¹, of the atoms around the reacting bonds alone. Bader's charges are left out where their basins were doubtful, and on a slab with covalent bonds between like atoms, where their signs can mislead. Löwdin's are on another scale, and are too positive by the electrons that their orbitals miss, as their mean shows. Atoms' moments are Hirshfeld's. A slab's gap and edges are those of the whole thin slab at its k-points, surface states and underside included, so they aren't the material's own. Those points omit Γ, so they can overstate even the slab's gap, and serve only to compare states. Where a molecule has no bound empty level, its LUMO is a state of its box. The dipole is the whole cell's, and is positive where its positive end is on top.", "in_order": [{"state": "the surface before the step", "is": "a minimum", "bonded_neighbours_Å": {"Si11": "Si23 2.34, Si27 2.34, Ga12 2.39", "Ga12": "Si28 2.38, Si24 2.38, Si11 2.39"}, "loewdin_charges_e": {"Si11": 0.03, "Ga12": 0.08, "mean of all atoms": 0.04}, "moments_muB": {"cell": 1.0, "Si11": 0.57}, "gap_eV": {"r²SCAN+rVV10": 0.55, "HSE06-D3(BJ)": 0.92}, "band_edges_from_the_vacuum_eV": {"r²SCAN+rVV10": {"highest_filled": -5.21, "lowest_empty": -4.65}, "HSE06-D3(BJ)": {"highest_filled": -5.35, "lowest_empty": -4.44}}, "dipole_e_Å": -0.23}, {"state": "the arriving gas", "is": "a molecule of PH₃", "lengths_Å": {"P145–H146": 1.42}, "stiff_vibrations_per_cm": [2395, 2403, 2405], "bonded_neighbours_Å": {"P145": "H146 1.42, H147 1.42, H148 1.42", "H146": "P145 1.42"}, "loewdin_charges_e": {"P145": 0.06, "H146": 0.04, "mean of all atoms": 0.05}, "homo_lumo_gap_eV": {"r²SCAN+rVV10": 6.77, "HSE06-D3(BJ)": 6.92}}, {"state": "the adsorbed complex", "is": "a minimum off the path, the lowest that was found with the gas whole, which may lie at another site", "energy_eV": -1.22, "lengths_Å": {"P145–H146": 1.41, "P145–Si9": 2.29, "P145–Si10": 3.57}, "stiff_vibrations_per_cm": [2433, 2464, 2475], "bonded_neighbours_Å": {"Si9": "P145 2.29, Si25 2.36, Si21 2.36, Si10 2.42", "Si10": "Si22 2.40, Si26 2.40, Si9 2.42", "P145": "H147 1.41, H146 1.41, H148 1.41, Si9 2.29", "H146": "P145 1.41"}, "loewdin_charges_e": {"Si9": 0.1, "Si10": -0.2, "P145": 0.47, "H146": 0.08, "mean of all atoms": 0.04}, "moments_muB": {"cell": 1.0, "Si11": 0.57}, "gap_eV": {"r²SCAN+rVV10": 0.66, "HSE06-D3(BJ)": 1.01}, "dipole_e_Å": 0.32, "other_bonds_since_the_reactants": "Si9–P145 formed"}, {"state": "the path's start", "is": "a minimum", "energy_eV": -1.04, "lengths_Å": {"P145–Si11": 2.27, "H146–Ga12": 4.61, "P145–H146": 1.41}}, {"state": "the saddle", "is": "a saddle", "energy_eV": -0.02, "lengths_Å": {"P145–Si11": 2.27, "H146–Ga12": 1.91, "P145–H146": 1.69}, "angles_deg": {"H146–P145–Si11": 87, "P145–H146–Ga12": 115}, "imaginary_wavenumber_per_cm": 551, "stiff_vibrations_per_cm": [2188, 2427], "bonded_neighbours_Å": {"Si11": "P145 2.27, Si23 2.33, Si27 2.33, Ga12 2.45", "Ga12": "H146 1.91, Si24 2.39, Si28 2.40, Si11 2.45", "P145": "H148 1.41, H147 1.44, H146 1.69, Si11 2.27", "H146": "P145 1.69, Ga12 1.91"}, "loewdin_charges_e": {"Si11": 0.06, "Ga12": -0.06, "P145": 0.27, "H146": 0.01, "mean of all atoms": 0.04}, "moments_muB": {"cell": 1.0, "P145": 0.3, "Ga12": 0.18, "H146": 0.12}, "gap_eV": {"r²SCAN+rVV10": 0.59, "HSE06-D3(BJ)": 0.97}, "dipole_e_Å": 0.02}, {"state": "the path's end", "is": "a minimum", "energy_eV": -1.43, "lengths_Å": {"P145–Si11": 2.27, "H146–Ga12": 1.55, "P145–H146": 4.2}, "stiff_vibrations_per_cm": [1937, 2324, 2371], "bonded_neighbours_Å": {"Si11": "P145 2.27, Si23 2.35, Si27 2.36, Ga12 2.45", "Ga12": "H146 1.55, Si28 2.45, Si11 2.45, Si24 2.46", "P145": "H148 1.42, H147 1.43, Si11 2.27", "H146": "Ga12 1.55"}, "loewdin_charges_e": {"Si11": 0.12, "Ga12": -0.07, "P145": -0.01, "H146": -0.07, "mean of all atoms": 0.04}, "moments_muB": {"cell": 1.0, "Si7": 0.5}, "gap_eV": {"r²SCAN+rVV10": 0.52, "HSE06-D3(BJ)": 0.82}, "dipole_e_Å": -0.35}]}, "structures": {"about": "Positions in Å of the reacting groups and the atoms that hold them, with the vacuum along +z. The slab is periodic in its plane, so two bonded atoms may be printed a cell apart. The minima and saddles are r²SCAN+rVV10's.", "the path's start": "Si11 8.20 7.69 14.80; Ga12 10.64 7.69 14.72; Si23 7.75 5.64 13.74; Si24 11.49 5.69 13.77; Si27 7.75 9.73 13.74; Si28 11.49 9.68 13.77; P145 7.02 7.69 16.73; H146 7.21 6.60 17.59; H147 5.60 7.69 16.50; H148 7.20 8.80 17.57", "the saddle": "Si11 8.22 7.69 14.85; Ga12 10.67 7.67 14.94; Si23 7.77 5.67 13.79; Si24 11.47 5.73 13.78; Si27 7.74 9.72 13.80; Si28 11.48 9.62 13.81; P145 8.54 7.63 17.09; H146 10.17 7.37 16.76; H147 7.41 7.48 17.98; H148 8.79 9.00 17.35", "the path's end": "Si11 8.29 7.71 15.08; Ga12 10.74 7.69 15.27; Si23 7.75 5.83 13.77; Si24 11.47 5.86 13.79; Si27 7.79 9.63 13.81; Si28 11.44 9.53 13.82; P145 7.22 7.48 17.07; H146 11.40 7.65 16.67; H147 5.92 7.80 16.58; H148 7.48 8.82 17.49"}, "notes_on_the_results": {"doubts": ["In the adsorbed complex the molecule is bonded to Si9, outside the named site. So a value that counts from or to that complex isn't this site's own.", "The program warned of the lowest product in HSE06-D3(BJ) (dispersion reference change)."]}, "run_times": ["relaxations with the learned potential PET-MAD and D3(BJ) (144 atoms): 81 s on 8 vCPUs (AMD EPYC).", "r²SCAN+rVV10 relaxation in our DFT code, with the learned potential PET-MAD choosing the steps, 13 runs (144 to 148 atoms): 201 to 3,296 s each on 16 vCPUs (AMD EPYC, Intel Xeon).", "r²SCAN+rVV10 single point in our DFT code, with a search for lower electronic states, 16 runs (144 to 148 atoms): 99 to 1,781 s each on 16 vCPUs (AMD EPYC, AMD EPYC 9755, Intel Xeon).", "search for the step's paths with the learned potential PET-MAD and D3(BJ), 3 runs (148 to 162 atoms): 1,146 to 4,409 s each on 16 vCPUs (AMD EPYC).", "r²SCAN+rVV10 relaxation of a molecule in our DFT code, with the learned potential PET-MAD choosing the steps, 2 runs (4 atoms): 12 to 22 s each on 8 vCPUs (AMD EPYC).", "r²SCAN+rVV10 single point of a molecule in our DFT code, with a search for lower electronic states (4 atoms): 16 s on 8 vCPUs (AMD EPYC).", "r²SCAN+rVV10 search for saddles and their ends in our DFT code, with the learned potential PET-MAD choosing the steps (148 atoms): 3,956 s on 16 vCPUs (AMD EPYC).", "search for the lowest product with the learned potential PET-MAD and D3(BJ) (148 atoms): 446 s on 16 vCPUs (AMD EPYC).", "rev-vdW-DF2 single point in our DFT code, with a search for lower electronic states, 2 runs (144 to 148 atoms): 105 to 206 s each on 16 vCPUs (AMD EPYC, AMD EPYC 9755).", "RPBE single point in our DFT code, with a search for lower electronic states, 2 runs (144 to 148 atoms): 62 to 136 s each on 16 vCPUs (AMD EPYC, Intel Xeon 6975P-C).", "HSE06-D3(BJ) single point in our DFT code, with a search for lower electronic states (148 atoms): 26 s on one H100.", "rev-vdW-DF2 single point of a molecule in our DFT code, with a search for lower electronic states (4 atoms): 9 s on 8 vCPUs (AMD EPYC).", "RPBE single point of a molecule in our DFT code, with a search for lower electronic states (4 atoms): 6 s on 8 vCPUs (AMD EPYC).", "HSE06-D3(BJ) single point of a molecule in our DFT code, with a search for lower electronic states (4 atoms): 10 s on 8 vCPUs (AMD EPYC).", "HSE06-D3(BJ) single point in our DFT code, with a search for lower electronic states (144 atoms): 24 s on one H200.", "rev-vdW-DF2 single points on 3 structures in our DFT code, with a search for lower electronic states (148 atoms): 893 s on 16 vCPUs (Intel Xeon).", "RPBE single points on 3 structures in our DFT code, with a search for lower electronic states (148 atoms): 424 s on 16 vCPUs (AMD EPYC).", "HSE06-D3(BJ) single points on 3 structures in our DFT code, with a search for lower electronic states (148 atoms): 72 s on one H200.", "r²SCAN+rVV10 force constants by finite differences in our DFT code, 4 runs (144 to 148 atoms): 655 to 3,080 s each on 16 vCPUs (AMD EPYC, Intel Xeon).", "r²SCAN+rVV10 force constants by finite differences in our DFT code (4 atoms): 36 s on 8 vCPUs (AMD EPYC)."]}